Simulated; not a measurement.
{"formula": "Sr2TiO4", "space_group": "I4/mmm", "property": "relaxed structure and ground state", "method": {"name": "r²SCAN0", "program": "dft", "in_general": "The crystal is relaxed with density functional theory in a plane-wave PAW code, using r²SCAN0, a hybrid of r²SCAN with a quarter of exact exchange, with spin. DFT starts from a learned potential's guess (PET-MAD or PET-OMat) where that lies near the starting structure, and from the starting structure too where the guess goes far. A few collinear magnetic orders are tried wherever a moment survives, and the relaxation keeps the starting symmetry unless such an order lowers it. All this is at 0 K, for perfectly ordered crystals, without zero-point energy, spin–orbit coupling, a Hubbard U or long-range dispersion forces. Here r²SCAN relaxes each crystal first and searches its magnetic orders. r²SCAN0 then relaxes it again on a coarser k-mesh, and its energy is corrected to the usual mesh by the change that r²SCAN shows between the two. In HSE06, where we tested it, that leaves an error of about 2 meV per atom in an insulator, and up to 20 in a metal. Where both functionals give a crystal no moments and a gap of over 0.15 eV, and r²SCAN shows that the coarser mesh displaces its structure, that is corrected in the same way."}, "values": {"volume_Å3_per_atom": 13.36, "density_g_per_cm3": 5.1, "band_gap_eV": 4.66, "least_direct_gap_eV": 4.84, "magnetic_order": "none"}, "structure": {"cell": {"a": 3.865, "c": 12.523}, "sites": [["Sr", "4e", 0, 0, 0.3546], ["Ti", "2a", 0, 0, 0], ["O", "4c", 0, 0.5, 0], ["O", "4e", 0, 0, 0.1572]], "relaxed_in": "r²SCAN0", "starting_structure": "a measured one from the Crystallography Open Database", "before_relaxation": {"space_group": "I4/mmm", "cell": {"a": 3.884, "c": 12.6}, "sites": [["Sr", "4e", 0, 0, 0.355], ["Ti", "2a", 0, 0, 0], ["O", "4c", 0, 0.5, 0], ["O", "4e", 0, 0, 0.152]]}}, "measured": ["Measured at an unlisted temperature: a = 3.884 Å and c = 12.600 Å (Miwa et al., Journal of the European Ceramic Society, 2007; COD 1517788). The relaxed volume is 1.6% smaller. In the measured cell, the relaxed fractional coordinates put every atom within 0.07 Å of its measured place."], "notes_on_the_results": {"notes": ["Relaxed Sr₂TiO₄: space group I4/mmm, 7 atoms in the primitive cell, 13.36 Å³ per atom, 5.10 g/cm³", "Neighbours: Sr has 9 O (1 at 2.47, 4 at 2.66 and 4 at 2.74 Å). Ti has 6 O (4 at 1.93 and 2 at 1.97 Å) [TiO₆ octahedron]. O1 has 2 Ti at 1.93 Å (180° apart) and 4 Sr at 2.66 Å. O2 has 1 Ti at 1.97 Å and 5 Sr (1 at 2.47 and 4 at 2.74 Å). The shortest Sr–Ti distance is 3.28 Å, Sr–Sr 3.64 Å and Ti–Ti 3.86 Å.", "Formation energy: −3.383 eV per atom, from fcc Sr (space group Fm-3m, ferromagnetic in the lowest state that our search found in r²SCAN0, unlike the real metal), ω-Ti (space group P6/mmm; r²SCAN0 puts this form 25 meV per atom lower than hcp Ti) and O₂ molecules.", "Magnetism: no moments.", "r²SCAN had relaxed the crystal to 13.59 Å³ per atom.", "Band gap (r²SCAN0): 4.66 eV, indirect, from the zone-boundary point k = (0.5, 0.5, 0) to Γ. The least direct gap is 4.84 eV, at Γ. On this structure r²SCAN's gap is 2.50 eV, and its least direct gap is 2.66 eV. Here k is in the reciprocal axes of the conventional cell."]}, "run_times": {"this_calculation": ["r²SCAN single point, 4 runs (7 atoms): from 3 s (400 k-points) to 8 s (100 k-points, spin-polarised) on 4 vCPUs (Intel Xeon), summing to 21 s.", "r²SCAN relaxation (7 atoms, 100 k-points, 5 steps): 25 s on 4 vCPUs (Intel Xeon).", "r²SCAN0 relaxation (7 atoms, 75 k-points, 6 steps): 2.0 min on 16 vCPUs (Intel Xeon).", "r²SCAN single point with band energies, 2 runs (7 atoms, 100 k-points): 3 s (bands at 7 k-points) and 5 s (bands at 65 k-points) on 4 vCPUs (Intel Xeon).", "r²SCAN0 single point with band energies (7 atoms, 147 k-points, bands at 4 k-points): 20 s on 16 vCPUs (Intel Xeon).", "Together these used 41 vCPU-minutes."]}}